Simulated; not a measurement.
{"subject": "A step of wet etching: the Si–H bond of Si(SiH₃)₃–H, attacked in water by H₂O₂ with F⁻, as an oxidant, with 3 further water molecules", "context": "The cluster is a free molecule that stands for one site of silicon, with no lattice to hold it. The etchant is met in buffered HF with H₂O₂. Clusters and etchants are crossed systematically, so this needn't be a workable etch, and one step's rate isn't a film's etch rate.", "cluster_smiles": "[SiH3][Si:1]([SiH3])([SiH3])[H:2]", "etchant_smiles": "[OH:3][OH:4].[F-]", "numbered_atoms": "1 is the centre, 2 leaves it, and 3 or an atom like it attacks, and parts from 4. Protons on N, O, S and halogens are free to move, so the names are of the starting forms.", "total_charge": -1, "method": {"search": "A learned potential (OrbMol-v2), with a correction for the solvent that we fitted to DFT, searched at random for the complexes, intermediates and saddles, with protons passing directly or by way of the other molecules. It kept only paths on which the named etchant breaks the named bond, though a water may bind the centre too, and which leave the cluster's other bonds whole. So an attack by another of the molecules, on another bond or on a capping group may be faster. Most of that search ran on a quicker network that we taught to copy the potential, which then refined the lowest. All structures are closed shells, so no path by way of radicals, or of the solid's own electrons and holes, was searched.", "structures_and_vibrations": "B3LYP-D4 in PySCF, in a C-PCM continuum of water with SMD's radii (but at least 2 Å for metals), then converged the lowest candidates, followed each saddle downhill to both its ends by relaxations in short steps, and gave the vibrations, by differences of its forces. Its basis is def2-SVP on H to F, and def2-TZVP on heavier atoms without the main groups' f functions, with diffuse functions on N, chalcogens and halogens. Every structure, vibration and energy here is from DFT or beyond. ", "energies": "Final energies are single points by PySCF, in the def2-TZVPD basis with density fitting, in SMD's continuum of water at 25 °C, with SMD18's radii for Br and I and at least 2 Å for each metal. Elements past Kr have def2's scalar-relativistic core potentials, and there is no other relativity, no spin–orbit coupling and no counterpoise correction. The second continuum is C-PCM, with 1.2 times the van der Waals radii (1.32 Å for H, and at least 2.4 Å for metals) and no surface tensions. The values in a vacuum are on the same structures. There most ions with two or more negative charges don't bind their last electrons, which only the basis holds in. CCSD(T) is a composite estimate of its basis limit in a vacuum, with ωB97M-V's solvation energy added: Hartree–Fock in quadruple zeta, MP2's correlation extrapolated from triple and quadruple zeta (both by PySCF), and Psi4's DLPNO-CCSD(T) less its local MP2 in triple zeta, with its normal cut-offs, but for a tight one on pairs and looser ones on triples. The bases are jun-cc-pV(n+d)Z for H, B to F and Al to Cl, cc-pwCVnZ for the d block, and aug-cc-pwCVnZ less its highest diffuse shell for the heavier p block, with core potentials from Cu on. The d block's outer cores and the heavier p block's d shells are correlated, and other cores are frozen. On 14 small reactions of ours, the local approximation was 0.014 eV (0.6% of their mean size) from canonical CCSD(T) on average, and at most 0.04 eV (3%), and bound every complex a little too weakly.", "charges_and_bond_orders": "Charges, Wiberg's bond orders (both in intrinsic atomic orbitals) and frontier levels are ωB97M-V's in SMD. Atoms are numbered by their lines in that point's own structure, and angles are in degrees.", "free_energies": "A free energy adds to each method's energy the zero-point and thermal terms of a rigid rotor and harmonic oscillator, with Grimme's free-rotor entropy for soft modes, at 1 mol/L. Each state is the lowest arrangement that was found for it, with no symmetry number or entropy of conformers, so values are for one bond. Changes of conformer and of hydrogen bonds, the moves of protons away from an intermediate's centre or within the reactants' and products' complexes, and a metal's uptake of water are all taken to be fast.", "barriers_and_rates": "The barrier is the largest rise in free energy along the path, from the separate reactants, their complex, or any intermediate that is reached before that rise's top. B3LYP-D4, with estimated thermal terms, judges which minima off the path are so reached. But where such a minimum seemed deep enough to raise the barrier, and its way in lay within about 30 kJ/mol of that top, ωB97M-V at 25 °C settles it for all methods. Every method's barrier is along the path that is lowest by ωB97M-V, which needn't be its own lowest. Rates are Eyring's, with no tunnelling or recrossing. The continuum is that of pure water at 25 °C at every temperature, which is a rough stand-in for a hot or concentrated bath, and its own entropy is counted in the energy. Bringing molecules together costs a gas's entropy here, so a barrier from the separate reactants probably grows too fast with temperature, by roughly 15 kJ/mol in 100 K, and these rates give no reliable activation energy."}, "known_errors": "These calculations missed their check against measurements, in every method. On 31 measured rates of molecules in water, ωB97M-V's barriers are 13 kJ/mol (17%) off on average, which is over a hundredfold in rate. It orders 49 of 53 clearly different pairs of molecules' rates rightly, but its differences are about as far off as the measured ones are large. Against 19 etch rates of Si, Ge and their compounds, each taken as one site's barrier, it's 27 kJ/mol (30%) off, and orders only 16 of 21 clear pairs rightly, so it doesn't predict selectivities. Its 22 activation energies are 30 kJ/mol (51%) too low on average. No molecule tested an oxidation, fluoride's attack on Si, or any bond of Si or Ge but Si–O, and nothing tested HfO₂, ZrO₂, a low-k film or any III–V compound but AlN. For Si–Si and Si–H bonds, ωB97M-V's barriers are 4 kJ/mol (5%) off on average against five etch rates of silicon, in baths with no oxidant. In our oxidations by peroxides, ωB97M-V is on average 14 kJ/mol (about 12% of the barrier) above CCSD(T) at 100 highest saddles whose O–O is over 1.7 Å, by up to 49, but on average level with it at 292 shorter ones. So a barrier with a long O–O is probably too high, and its choice between two mechanisms with unlike O–O lengths is unreliable. The products' complex is the lowest oxidised form that was found, which may lie further steps beyond the last saddle. In our own tests, three new searches in place of the one, with an earlier and less thorough way of following them up, moved 102 barriers by 4 kJ/mol (6%) on average, 13 of them by over 10, and by at most 26. Converging and vibrating the structures again in a triple-zeta basis on every atom moved 21 smaller cases' barriers by 1.2 kJ/mol (1.4%) on average, and by at most 4. The forces leave out the grid's response. Adding it, on a finer grid, moved 34 structures' free energies by 0.3 kJ/mol on average (0.4% of a typical barrier), and by at most 3.", "separate_reactants": {"about": "The zero of every level is the cluster alone at 1 mol/L, and the etchant together with its waters at 1 mol/L, each in the continuum. That leaves out the coming together of F⁻ and H₂O₂ from a dilute bath, whose free energy is −6 kJ/mol by ωB97M-V at 1 mol/L, from three waters round each. The etchant's waters are arranged as in a further search, for forms with fewer hydrogen bonds, whose softer vibrations lower the free energy. ", "cluster": {"centre": "Si2", "centre's_charge": -0.0, "centre's_neighbours": [{"atoms": "Si2–H8", "group": "H, which leaves", "length_ang": 1.491, "bond_order": 0.96, "charge": -0.09}, {"atoms": "Si2–Si1", "group": "SiH₃", "length_ang": 2.346, "bond_order": 1.0, "charge": 0.41, "angle_from_the_leaving_atom": 109}, {"atoms": "Si2–Si3", "group": "SiH₃", "length_ang": 2.346, "bond_order": 1.0, "charge": 0.41, "angle_from_the_leaving_atom": 109}, {"atoms": "Si2–Si4", "group": "SiH₃", "length_ang": 2.346, "bond_order": 1.0, "charge": 0.41, "angle_from_the_leaving_atom": 109}], "highest_filled_eV": -9.767, "lowest_empty_eV": 1.078}, "etchant_with_its_waters": {"molecules": "H₂O₂ + F⁻ + 3 H₂O", "highest_filled_eV": -10.671, "imaginary_modes_counted_as_real_per_cm": ["10i"]}}, "mechanism": "oxidation in several steps", "lowest_path_found": [{"point": "the reactants' complex", "molecules": "Si₄H₁₀ + H₂O₂ + F⁻ + 3 H₂O", "free_energy_at_25_C_kJ_per_mol": {"ωB97M-V": 40.4, "PBE0-D3(BJ)": 46.7, "r²SCAN-D4": 38.9, "LC-ωPBE-D3(BJ)": 48.9, "ωB97M-V in C-PCM": 39.0}, "energy_without_thermal_terms_by_ωB97M-V_kJ_per_mol": -40.5, "centre": "Si2", "centre's_charge": 0.03, "centre's_neighbours": [{"atoms": "Si2–H5", "group": "H, which leaves", "length_ang": 1.497, "bond_order": 0.94, "charge": -0.13}, {"atoms": "Si2–Si1", "group": "SiH₃", "length_ang": 2.343, "bond_order": 1.0, "charge": 0.42, "angle_from_the_leaving_atom": 109}, {"atoms": "Si2–Si3", "group": "SiH₃", "length_ang": 2.345, "bond_order": 1.0, "charge": 0.42, "angle_from_the_leaving_atom": 108}, {"atoms": "Si2–Si4", "group": "SiH₃", "length_ang": 2.343, "bond_order": 1.0, "charge": 0.42, "angle_from_the_leaving_atom": 108}]}, {"point": "saddle 1", "what": "Between the two ends of its descents, Si2–F8 forms.", "unstable_mode_per_cm": "102i", "that_mode_mostly_changes": ["Si2–F8"], "free_energy_at_25_C_kJ_per_mol": {"ωB97M-V": 87.1, "PBE0-D3(BJ)": 90.2, "r²SCAN-D4": 87.1, "LC-ωPBE-D3(BJ)": 98.1, "ωB97M-V in C-PCM": 79.1}, "energy_without_thermal_terms_by_ωB97M-V_kJ_per_mol": 12.5, "centre": "Si2", "centre's_charge": 0.22, "centre's_neighbours": [{"atoms": "Si2–H5", "group": "H, which leaves", "length_ang": 1.492, "bond_order": 0.91, "charge": -0.14}, {"atoms": "Si2–Si1", "group": "SiH₃", "length_ang": 2.337, "bond_order": 0.97, "charge": 0.41, "angle_from_the_leaving_atom": 119}, {"atoms": "Si2–Si3", "group": "SiH₃", "length_ang": 2.338, "bond_order": 0.99, "charge": 0.39, "angle_from_the_leaving_atom": 118}, {"atoms": "Si2–Si4", "group": "SiH₃", "length_ang": 2.403, "bond_order": 0.9, "charge": 0.26, "angle_from_the_leaving_atom": 97}, {"atoms": "Si2–F8", "group": "F", "length_ang": 2.181, "bond_order": 0.15, "charge": -0.73, "hydrogen_bonds_accepted": 1, "angle_from_the_leaving_atom": 81}]}, {"point": "intermediate 1", "what": "an adduct", "molecules": "Si₄H₁₀F⁻ + H₂O₂ + 3 H₂O", "free_energy_at_25_C_kJ_per_mol": {"ωB97M-V": 67.4, "PBE0-D3(BJ)": 70.2, "r²SCAN-D4": 67.8, "LC-ωPBE-D3(BJ)": 79.8, "ωB97M-V in C-PCM": 60.7}, "energy_without_thermal_terms_by_ωB97M-V_kJ_per_mol": -7.7, "centre": "Si2", "centre's_charge": 0.32, "centre's_neighbours": [{"atoms": "Si2–H5", "group": "H, which leaves", "length_ang": 1.488, "bond_order": 0.9, "charge": -0.14}, {"atoms": "Si2–Si1", "group": "SiH₃", "length_ang": 2.342, "bond_order": 0.97, "charge": 0.35, "angle_from_the_leaving_atom": 122}, {"atoms": "Si2–Si3", "group": "SiH₃", "length_ang": 2.465, "bond_order": 0.82, "charge": 0.19, "angle_from_the_leaving_atom": 90}, {"atoms": "Si2–Si4", "group": "SiH₃", "length_ang": 2.339, "bond_order": 0.97, "charge": 0.37, "angle_from_the_leaving_atom": 121}, {"atoms": "Si2–F8", "group": "F", "length_ang": 1.941, "bond_order": 0.24, "charge": -0.68, "hydrogen_bonds_accepted": 1, "angle_from_the_leaving_atom": 86}]}, {"point": "saddle 2", "what": "Between the two ends of its descents, H5–O6 forms, Si2–H5 breaks, O6–O7 breaks and H26 moves from O10 to O7.", "unstable_mode_per_cm": "730i", "that_mode_mostly_changes": ["H5–O6", "Si2–H5", "O6–O7"], "free_energy_at_25_C_kJ_per_mol": {"ωB97M-V": 144.3, "PBE0-D3(BJ)": 129.0, "r²SCAN-D4": 97.1, "LC-ωPBE-D3(BJ)": 171.6, "ωB97M-V in C-PCM": 139.8}, "energy_without_thermal_terms_by_ωB97M-V_kJ_per_mol": 78.1, "centre": "Si2", "centre's_charge": 0.38, "centre's_neighbours": [{"atoms": "Si2–H5", "group": "H, which leaves", "length_ang": 1.667, "bond_order": 0.55, "charge": -0.21}, {"atoms": "Si2–Si1", "group": "SiH₃", "length_ang": 2.344, "bond_order": 0.95, "charge": 0.35, "angle_from_the_leaving_atom": 84}, {"atoms": "Si2–Si3", "group": "SiH₃", "length_ang": 2.342, "bond_order": 0.95, "charge": 0.36, "angle_from_the_leaving_atom": 82}, {"atoms": "Si2–Si4", "group": "SiH₃", "length_ang": 2.342, "bond_order": 0.95, "charge": 0.36, "angle_from_the_leaving_atom": 83}, {"atoms": "Si2–F8", "group": "F", "length_ang": 1.77, "bond_order": 0.36, "charge": -0.69, "hydrogen_bonds_accepted": 0, "angle_from_the_leaving_atom": 180}], "other_changing_bonds": [{"atoms": "H5–O6", "length_ang": 1.702, "bond_order": 0.15}, {"atoms": "O6–O7", "length_ang": 1.659, "bond_order": 0.79}]}, {"point": "the products' complex", "molecules": "Si₄H₁₀O + F⁻ + 4 H₂O", "free_energy_at_25_C_kJ_per_mol": {"ωB97M-V": -363.2, "PBE0-D3(BJ)": -363.5, "r²SCAN-D4": -366.7, "LC-ωPBE-D3(BJ)": -361.3, "ωB97M-V in C-PCM": -363.6}, "energy_without_thermal_terms_by_ωB97M-V_kJ_per_mol": -445.4, "centre": "Si2", "centre's_charge": 0.51, "centre's_neighbours": [{"atoms": "Si2–H5", "group": "H(O), which leaves", "length_ang": 4.775, "bond_order": 0, "charge": 0.38}, {"atoms": "Si2–Si1", "group": "SiH₃", "length_ang": 2.353, "bond_order": 0.96, "charge": 0.36}, {"atoms": "Si2–Si3", "group": "SiH₃", "length_ang": 2.359, "bond_order": 0.95, "charge": 0.34}, {"atoms": "Si2–Si4", "group": "SiH₃", "length_ang": 2.349, "bond_order": 0.97, "charge": 0.38}, {"atoms": "Si2–O6", "group": "OH", "length_ang": 1.666, "bond_order": 0.76, "charge": -0.91, "hydrogen_bonds_accepted": 1}]}], "barrier": {"at_25_C_kJ_per_mol": {"ωB97M-V": 144.3, "PBE0-D3(BJ)": 129.0, "r²SCAN-D4": 97.1, "LC-ωPBE-D3(BJ)": 171.6, "ωB97M-V in C-PCM": 139.8}, "range_over_the_methods_kJ_per_mol": 74.5, "that_range_as_percent_of_ωB97M-V's_barrier": 52, "by_ωB97M-V_it_runs": "from the separate reactants to saddle 2", "its_parts_by_ωB97M-V_kJ_per_mol": {"energy_in_a_vacuum": 29.7, "the_continuum": 48.5, "zero_point_energy": 2.1, "thermal_enthalpy": -4.0, "minus_T_times_entropy": 68.0}, "the_same_rise_by_the_structures'_B3LYP-D4_kJ_per_mol": 142.8}, "rates": [{"celsius": 25, "barrier_by_ωB97M-V_kJ_per_mol": 144.3, "log10_of_the_rate_per_second_with_1_mol_per_L_of_etchant_with_its_parts_together": {"ωB97M-V": -12.5, "PBE0-D3(BJ)": -9.8, "r²SCAN-D4": -4.2, "LC-ωPBE-D3(BJ)": -17.3, "ωB97M-V in C-PCM": -11.7}}, {"celsius": 80, "barrier_by_ωB97M-V_kJ_per_mol": 156.1, "log10_of_the_rate_per_second_with_1_mol_per_L_of_etchant_with_its_parts_together": {"ωB97M-V": -10.2, "PBE0-D3(BJ)": -8.0, "r²SCAN-D4": -3.2, "LC-ωPBE-D3(BJ)": -14.3, "ωB97M-V in C-PCM": -9.6}}], "another_path": {"mechanism": "oxidation in several steps", "points": ["the reactants' complex", {"point": "saddle 3", "what": "Between the two ends of its descents, Si2–O6 forms, H23 moves from O6 to O9 and H25 moves from O9 to F8.", "unstable_mode_per_cm": "120i", "that_mode_mostly_changes": ["Si2–O6", "O6–H23"], "free_energy_at_25_C_kJ_per_mol": {"ωB97M-V": 98.1, "PBE0-D3(BJ)": 94.4, "r²SCAN-D4": 86.1, "LC-ωPBE-D3(BJ)": 105.2, "ωB97M-V in C-PCM": 91.6}, "energy_without_thermal_terms_by_ωB97M-V_kJ_per_mol": 32.5, "centre": "Si2", "centre's_charge": 0.19, "centre's_neighbours": [{"atoms": "Si2–H5", "group": "H, which leaves", "length_ang": 1.487, "bond_order": 0.92, "charge": -0.13}, {"atoms": "Si2–Si1", "group": "SiH₃", "length_ang": 2.421, "bond_order": 0.87, "charge": 0.25, "angle_from_the_leaving_atom": 96}, {"atoms": "Si2–Si3", "group": "SiH₃", "length_ang": 2.344, "bond_order": 0.97, "charge": 0.37, "angle_from_the_leaving_atom": 120}, {"atoms": "Si2–Si4", "group": "SiH₃", "length_ang": 2.342, "bond_order": 0.98, "charge": 0.39, "angle_from_the_leaving_atom": 118}, {"atoms": "Si2–O6", "group": "O(O)", "length_ang": 2.225, "bond_order": 0.19, "charge": -0.51, "hydrogen_bonds_accepted": 2, "angle_from_the_leaving_atom": 82}], "other_changing_bonds": [{"atoms": "O6–H23", "length_ang": 1.452, "bond_order": 0.24}, {"atoms": "F8–H25", "length_ang": 1.089, "bond_order": 0.46}, {"atoms": "O9–H23", "length_ang": 1.056, "bond_order": 0.61}, {"atoms": "O9–H25", "length_ang": 1.272, "bond_order": 0.37}]}, {"point": "intermediate 2", "what": "an adduct", "molecules": "Si₄H₁₁O₂⁻ + HF + 3 H₂O", "free_energy_at_25_C_kJ_per_mol": {"ωB97M-V": 92.6, "PBE0-D3(BJ)": 92.4, "r²SCAN-D4": 82.5, "LC-ωPBE-D3(BJ)": 104.8, "ωB97M-V in C-PCM": 83.5}, "energy_without_thermal_terms_by_ωB97M-V_kJ_per_mol": 17.9, "centre": "Si2", "centre's_charge": 0.21, "centre's_neighbours": [{"atoms": "Si2–H5", "group": "H, which leaves", "length_ang": 1.583, "bond_order": 0.73, "charge": -0.27}, {"atoms": "Si2–Si1", "group": "SiH₃", "length_ang": 2.341, "bond_order": 0.97, "charge": 0.38, "angle_from_the_leaving_atom": 89}, {"atoms": "Si2–Si3", "group": "SiH₃", "length_ang": 2.342, "bond_order": 0.97, "charge": 0.37, "angle_from_the_leaving_atom": 89}, {"atoms": "Si2–Si4", "group": "SiH₃", "length_ang": 2.351, "bond_order": 0.95, "charge": 0.36, "angle_from_the_leaving_atom": 88}, {"atoms": "Si2–O6", "group": "O(O)", "length_ang": 1.975, "bond_order": 0.3, "charge": -0.53, "hydrogen_bonds_accepted": 2, "angle_from_the_leaving_atom": 176}]}, {"point": "saddle 4", "what": "Between the two ends of its descents, H5–O7 forms, Si2–H5 breaks, O6–O7 breaks and H21 moves from F8 to O6.", "unstable_mode_per_cm": "728i", "that_mode_mostly_changes": ["H5–O7", "O6–H21", "F8–H21", "O6–O7"], "free_energy_at_25_C_kJ_per_mol": {"ωB97M-V": 152.1, "PBE0-D3(BJ)": 135.6, "r²SCAN-D4": 100.8, "LC-ωPBE-D3(BJ)": 178.0, "ωB97M-V in C-PCM": 147.6}, "energy_without_thermal_terms_by_ωB97M-V_kJ_per_mol": 93.2, "centre": "Si2", "centre's_charge": 0.33, "centre's_neighbours": [{"atoms": "Si2–H5", "group": "H, which leaves", "length_ang": 1.562, "bond_order": 0.66, "charge": -0.09}, {"atoms": "Si2–Si1", "group": "SiH₃", "length_ang": 2.42, "bond_order": 0.85, "charge": 0.27, "angle_from_the_leaving_atom": 89}, {"atoms": "Si2–Si3", "group": "SiH₃", "length_ang": 2.347, "bond_order": 0.96, "charge": 0.35, "angle_from_the_leaving_atom": 122}, {"atoms": "Si2–Si4", "group": "SiH₃", "length_ang": 2.347, "bond_order": 0.96, "charge": 0.35, "angle_from_the_leaving_atom": 123}, {"atoms": "Si2–O7", "group": "O(O)", "length_ang": 1.845, "bond_order": 0.41, "charge": -0.53, "hydrogen_bonds_accepted": 2, "angle_from_the_leaving_atom": 62}], "other_changing_bonds": [{"atoms": "H5–O7", "length_ang": 1.762, "bond_order": 0.18}, {"atoms": "O6–O7", "length_ang": 1.682, "bond_order": 0.72}, {"atoms": "O6–H21", "length_ang": 1.223, "bond_order": 0.41}, {"atoms": "F8–H21", "length_ang": 1.131, "bond_order": 0.42}]}, "the products' complex"], "barrier_at_25_C_kJ_per_mol": {"ωB97M-V": 152.1, "PBE0-D3(BJ)": 135.6, "r²SCAN-D4": 100.8, "LC-ωPBE-D3(BJ)": 178.0, "ωB97M-V in C-PCM": 147.6}}, "a_third_path": {"mechanism": "oxidation in one step", "points": ["the reactants' complex", {"point": "saddle 5", "what": "Between the two ends of its descents, Si2–O7 forms, H5–O7 forms, Si2–H5 breaks, O6–O7 breaks and H21 moves from F8 to O6.", "unstable_mode_per_cm": "707i", "that_mode_mostly_changes": ["H5–O7", "O6–H21", "F8–H21", "O6–O7"], "free_energy_at_25_C_kJ_per_mol": {"ωB97M-V": 153.9, "PBE0-D3(BJ)": 135.7, "r²SCAN-D4": 100.2, "LC-ωPBE-D3(BJ)": 179.9, "ωB97M-V in C-PCM": 149.2}, "energy_without_thermal_terms_by_ωB97M-V_kJ_per_mol": 94.8, "centre": "Si2", "centre's_charge": 0.33, "centre's_neighbours": [{"atoms": "Si2–H5", "group": "H, which leaves", "length_ang": 1.566, "bond_order": 0.65, "charge": -0.09}, {"atoms": "Si2–Si1", "group": "SiH₃", "length_ang": 2.346, "bond_order": 0.96, "charge": 0.35, "angle_from_the_leaving_atom": 122}, {"atoms": "Si2–Si3", "group": "SiH₃", "length_ang": 2.418, "bond_order": 0.85, "charge": 0.28, "angle_from_the_leaving_atom": 88}, {"atoms": "Si2–Si4", "group": "SiH₃", "length_ang": 2.347, "bond_order": 0.96, "charge": 0.35, "angle_from_the_leaving_atom": 123}, {"atoms": "Si2–O7", "group": "O(O)", "length_ang": 1.841, "bond_order": 0.42, "charge": -0.53, "hydrogen_bonds_accepted": 2, "angle_from_the_leaving_atom": 61}], "other_changing_bonds": [{"atoms": "H5–O7", "length_ang": 1.743, "bond_order": 0.19}, {"atoms": "O6–O7", "length_ang": 1.695, "bond_order": 0.7}, {"atoms": "O6–H21", "length_ang": 1.27, "bond_order": 0.36}, {"atoms": "F8–H21", "length_ang": 1.093, "bond_order": 0.46}]}, "the products' complex"], "barrier_at_25_C_kJ_per_mol": {"ωB97M-V": 153.9, "PBE0-D3(BJ)": 135.7, "r²SCAN-D4": 100.2, "LC-ωPBE-D3(BJ)": 179.9, "ωB97M-V in C-PCM": 149.2}}, "net_reaction": {"about": "That bond's reaction with the neutral reagent, between separate molecules in the continuum with no explicit water, each at 1 mol/L but for water, which is pure. The path's own products may differ from these, as by taking up water. Against eight measured equilibria, ωB97M-V's net reactions are 28 kJ/mol (109%) too favourable for the four in which HF replaces a borate's OH, and 6 (47%) off on average for the rest.", "smiles": "OO + [SiH3][SiH]([SiH3])[SiH3] >> O + O[Si]([SiH3])([SiH3])[SiH3]", "free_energy_at_25_C_kJ_per_mol": {"ωB97M-V": -391.8, "PBE0-D3(BJ)": -385.7, "r²SCAN-D4": -387.7, "LC-ωPBE-D3(BJ)": -392.3, "CCSD(T)": -401.8, "ωB97M-V in C-PCM": -389.2}, "energy_without_thermal_terms_by_ωB97M-V_kJ_per_mol": -408.0}, "starts_in_the_search": 7367, "series": ["Si–H, with H or SiH₃ on the centre, in which what changes is the number of SiH₃ groups on the centre", "Si–H, with OH or SiH₃ on the centre, in which what changes is the number of SiH₃ groups on the centre", "Si–H, with F or SiH₃ on the centre, in which what changes is the number of SiH₃ groups on the centre", "Si–H, with SiH₃ or GeH₃ on the centre, in which what changes is the number of GeH₃ groups on the centre", "M–H with three M′H₃ groups, in which what changes is the elements M and M′", "Si–H, with SiH₃ or OSiH₃ on the centre, in which what changes is the number of OSiH₃ groups on the centre", "Si(SiH₃)₃–H with each etchant"], "structures_ang": {"the separate cluster": ["Si -0.854 -2.035 -0.219", "Si -0.554 0.232 0.304", "Si -0.176 1.452 -1.663", "Si 1.281 0.477 1.745", "H 0.366 -2.557 -0.890", "H -1.093 -2.835 1.012", "H -2.010 -2.222 -1.136", "H -1.780 0.748 0.977", "H 1.048 0.942 -2.337", "H 0.017 2.896 -1.365", "H -1.322 1.314 -2.602", "H 1.491 1.907 2.096", "H 1.077 -0.292 3.001", "H 2.510 -0.028 1.078"], "the reactants' complex": ["Si 2.757 -0.902 -0.864", "Si 2.137 -0.744 1.390", "Si 0.518 -2.362 1.900", "Si 1.334 1.400 1.889", "H 3.345 -1.007 2.235", "O -3.287 -0.056 -0.402", "O -2.440 0.220 0.736", "F -0.087 -0.185 -0.224", "O -0.170 1.824 -1.849", "O -1.450 -1.820 -1.797", "O -2.858 2.169 -1.834", "H 1.941 -1.908 -1.592", "H 4.182 -1.326 -0.995", "H 2.634 0.404 -1.561", "H -0.720 -1.744 2.440", "H 0.159 -3.170 0.706", "H 1.019 -3.312 2.936", "H 2.142 2.031 2.974", "H 1.412 2.306 0.714", "H -0.073 1.363 2.367", "H -3.211 0.786 -0.937", "H -1.513 0.040 0.387", "H -0.085 1.057 -1.214", "H 0.343 2.539 -1.443", "H -0.797 -1.301 -1.267", "H -2.287 -1.411 -1.507", "H -1.864 2.136 -1.848", "H -3.079 2.973 -1.340"], "saddle 1": ["Si 0.509 -2.928 1.986", "Si 1.066 -0.925 0.919", "Si 1.181 1.001 2.239", "Si 3.434 -1.224 0.637", "H 0.740 -0.771 -0.529", "O 0.045 2.399 -0.954", "O 0.303 1.489 -2.039", "F -1.104 -0.785 1.081", "O -3.918 0.846 -1.886", "O -2.097 1.391 0.154", "O -1.886 1.058 -3.705", "H -0.222 -2.688 3.260", "H 1.710 -3.745 2.333", "H -0.350 -3.782 1.120", "H 1.667 0.598 3.591", "H 2.187 1.960 1.701", "H -0.093 1.742 2.429", "H 4.177 -1.309 1.934", "H 3.785 -2.484 -0.092", "H 4.109 -0.128 -0.130", "H -0.814 2.037 -0.551", "H 0.618 0.677 -1.591", "H -4.223 -0.074 -1.893", "H -3.239 0.897 -2.605", "H -2.774 1.155 -0.520", "H -1.749 0.522 0.515", "H -1.950 1.836 -4.280", "H -1.110 1.234 -3.124"], "intermediate 1": ["Si 1.307 0.543 1.770", "Si -0.704 -0.438 1.079", "Si 0.376 -2.653 1.007", "Si -2.181 -1.109 2.763", "H -1.073 -0.572 -0.357", "O -0.751 2.711 -1.006", "O -1.687 2.380 -2.050", "F -1.559 1.302 0.981", "O 1.648 -0.581 -2.249", "O 1.858 2.055 -1.616", "O -0.822 0.107 -3.203", "H 1.363 2.032 1.728", "H 2.466 0.040 0.978", "H 1.559 0.137 3.183", "H 1.213 -3.060 2.185", "H -0.550 -3.818 0.803", "H 1.330 -2.755 -0.154", "H -3.136 -2.130 2.241", "H -3.002 -0.033 3.389", "H -1.415 -1.769 3.860", "H -1.083 2.181 -0.220", "H 0.932 2.306 -1.381", "H 0.057 -0.207 -2.867", "H 1.627 -1.164 -1.474", "H 1.824 0.328 -1.900", "H 2.403 2.378 -0.883", "H -1.308 1.548 -2.455", "H -0.693 0.241 -4.154"], "saddle 2": ["Si 2.228 0.050 -0.942", "Si 0.378 -0.669 -2.191", "Si -0.252 -2.919 -2.036", "Si -1.242 0.895 -2.836", "H -0.419 -0.584 -0.730", "O -1.152 -0.675 0.803", "O -1.832 -0.704 2.317", "F 1.212 -0.763 -3.749", "O -0.678 1.996 0.936", "O -0.140 0.338 4.169", "O 1.417 2.014 2.699", "H 2.043 1.460 -0.492", "H 3.543 0.007 -1.651", "H 2.383 -0.771 0.293", "H 0.311 -3.530 -0.796", "H -1.736 -3.035 -1.929", "H 0.161 -3.804 -3.167", "H -1.238 1.310 -4.272", "H -2.610 0.376 -2.546", "H -1.091 2.151 -2.042", "H -0.932 0.301 0.802", "H -2.685 -0.275 2.130", "H -0.420 2.333 0.065", "H 0.130 2.081 1.500", "H 0.284 -0.436 4.568", "H -0.772 -0.031 3.499", "H 0.949 1.363 3.282", "H 2.160 1.522 2.317"], "the products' complex": ["Si -0.348 -0.346 -3.105", "Si 0.916 -0.366 -1.120", "Si 1.024 1.832 -0.273", "Si 3.108 -1.064 -1.593", "H -2.419 1.743 1.569", "O 0.300 -1.432 0.002", "O -2.091 1.926 2.477", "F -2.119 -1.333 0.581", "O 1.266 -1.167 2.581", "O -1.498 -0.753 3.096", "O -3.004 1.028 -0.045", "H 0.289 0.581 -4.080", "H -1.736 0.126 -2.852", "H -0.420 -1.699 -3.720", "H -0.305 2.499 -0.259", "H 1.937 2.644 -1.125", "H 1.561 1.828 1.115", "H 3.713 -0.156 -2.604", "H 3.952 -1.031 -0.368", "H 3.127 -2.450 -2.134", "H -0.701 -1.398 0.214", "H -1.839 1.031 2.800", "H 1.726 -0.314 2.591", "H 0.999 -1.293 1.639", "H -1.787 -1.019 2.185", "H -0.524 -0.870 3.066", "H -2.462 1.347 -0.782", "H -2.667 0.107 0.142"], "saddle 3": ["Si 1.014 3.346 -0.143", "Si 0.464 0.990 -0.080", "Si 1.074 0.685 2.163", "Si 1.975 0.351 -1.752", "H -0.968 1.153 -0.447", "O -0.117 -1.156 0.011", "O -0.477 -1.647 -1.310", "F -4.039 -1.182 0.473", "O -2.014 -1.785 1.525", "O 1.870 -2.813 0.715", "O -2.905 -0.475 -1.873", "H 2.367 3.675 0.407", "H 0.062 4.210 0.628", "H 1.017 3.920 -1.528", "H 0.681 -0.607 2.785", "H 0.498 1.776 3.000", "H 2.556 0.801 2.263", "H 3.180 1.227 -1.666", "H 2.457 -1.054 -1.686", "H 1.398 0.574 -3.108", "H -3.401 -0.675 -1.046", "H -1.335 -1.189 -1.503", "H -1.210 -1.534 0.890", "H -1.973 -2.744 1.663", "H -3.116 -1.480 0.967", "H 2.568 -2.666 0.061", "H -2.766 0.485 -1.851", "H 1.141 -2.188 0.443"], "intermediate 2": ["Si 1.624 -1.413 2.350", "Si 1.539 0.118 0.581", "Si 2.371 -0.452 -1.533", "Si 0.761 2.296 0.999", "H 2.987 0.619 0.976", "O -0.313 -0.371 0.100", "O -0.428 -1.782 -0.241", "F -3.837 1.192 -0.018", "O -1.530 -1.585 -2.777", "O -1.660 0.997 -1.854", "O -2.437 0.002 1.544", "H 0.381 -2.187 2.635", "H 1.973 -0.694 3.612", "H 2.713 -2.412 2.137", "H 3.402 -1.527 -1.417", "H 1.396 -0.904 -2.566", "H 3.080 0.728 -2.112", "H 1.461 3.250 0.090", "H -0.698 2.570 0.863", "H 1.140 2.686 2.389", "H -3.255 0.702 0.673", "H -0.772 -1.754 -1.170", "H -1.674 -0.618 -2.628", "H -0.830 -1.631 -3.447", "H -1.106 0.582 -1.146", "H -2.505 1.176 -1.400", "H -2.220 0.553 2.313", "H -1.562 -0.141 1.048"], "saddle 4": ["Si 3.533 0.729 -1.150", "Si 1.468 0.099 -0.057", "Si 1.646 1.560 1.771", "Si 2.079 -2.106 0.466", "H 0.700 0.489 -1.359", "O -1.202 -0.697 1.244", "O -0.365 -0.105 -0.088", "F -3.304 0.361 1.217", "O -4.394 -0.675 -1.036", "O -1.878 -1.588 -1.950", "O -1.878 2.280 -0.294", "H 3.772 -0.059 -2.399", "H 4.761 0.554 -0.312", "H 3.528 2.163 -1.576", "H 2.992 1.435 2.397", "H 0.628 1.328 2.833", "H 1.500 2.975 1.325", "H 1.096 -2.814 1.334", "H 2.233 -2.917 -0.775", "H 3.395 -2.119 1.165", "H -2.295 -0.149 1.221", "H -1.278 -1.072 -1.370", "H -4.074 -0.252 -0.208", "H -1.337 -1.617 0.955", "H -4.706 0.060 -1.586", "H -2.775 -1.291 -1.681", "H -2.592 1.900 0.250", "H -1.247 1.531 -0.337"], "saddle 5": ["Si 1.641 2.000 1.327", "Si 1.324 0.271 -0.227", "Si 3.197 0.788 -1.665", "Si 2.091 -1.813 0.532", "H 0.383 0.424 -1.470", "O -1.155 -0.378 1.491", "O -0.487 0.014 -0.017", "F -3.347 0.505 1.490", "O -1.804 -1.953 -1.445", "O -4.342 -1.188 -0.508", "O -2.190 2.217 -0.466", "H 1.354 3.321 0.699", "H 3.061 2.027 1.777", "H 0.782 1.891 2.538", "H 4.527 0.774 -0.978", "H 3.068 2.140 -2.291", "H 3.310 -0.175 -2.803", "H 3.479 -1.690 1.059", "H 1.245 -2.406 1.607", "H 2.130 -2.796 -0.587", "H -2.334 0.093 1.484", "H -3.478 -1.503 -0.858", "H -1.507 -2.793 -1.064", "H -1.229 -1.344 1.388", "H -1.274 -1.264 -0.978", "H -4.089 -0.572 0.208", "H -2.845 1.899 0.181", "H -1.510 1.510 -0.424"]}, "run_times": ["search by a learned potential (OrbMol-v2) plus a model of solvation (28 atoms): 526 s on 32 vCPUs (AMD EPYC).", "convergence of saddles, with the descents to their ends, by B3LYP-D4 in C-PCM water, in PySCF, 5 runs (28 atoms): 416 to 1,331 s each on 8 vCPUs (AMD EPYC, Intel Xeon).", "relaxation of the lowest candidates by B3LYP-D4 in C-PCM water, in PySCF, 4 runs (28 atoms): 509 to 572 s each on 8 vCPUs (AMD EPYC, Intel Xeon).", "vibrations by B3LYP-D4 in C-PCM water, in PySCF, 9 runs (28 atoms): 439 to 915 s each on 32 vCPUs (AMD EPYC, Intel Xeon).", "def2-TZVPD single points in PySCF, in four functionals in SMD water, and in ωB97M-V also in C-PCM and a vacuum, 15 runs (3 to 28 atoms): 18 to 1,419 s each on 4 vCPUs (AMD EPYC, Intel Xeon).", "search by a learned potential (OrbMol-v2) plus a model of solvation, 3 runs (14 to 15 atoms): 21 to 355 s each on 16 vCPUs (AMD EPYC).", "relaxation of the lowest candidates by B3LYP-D4 in C-PCM water, in PySCF, 5 runs (3 to 15 atoms): 17 to 152 s each on 4 vCPUs (AMD EPYC).", "vibrations by B3LYP-D4 in C-PCM water, in PySCF, 2 runs (14 to 15 atoms): 98 to 125 s each on 16 vCPUs (AMD EPYC).", "vibrations by B3LYP-D4 in C-PCM water, in PySCF, 3 runs (3 to 14 atoms): 7 to 247 s each on 4 vCPUs (AMD EPYC).", "search by a learned potential (OrbMol-v2) plus a model of solvation, 2 runs (3 to 4 atoms): 10 to 60 s each on 4 vCPUs (AMD EPYC)."]}